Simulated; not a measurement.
{"formula": "Ag2O3", "space_group": "Fdd2", "property": "point defect", "of": {"defect": "Cl on O's site", "site": ["O", "8a", 0, 0, 0.0864]}, "method": {"name": "r²SCAN supercell at one k-point, searched from several starting structures in PBEsol, relaxed in VASP, given its energies by single points in our DFT code, corrected for its size, and set against HSE06's band edges", "program": "VASP 6.6.1 for the supercells' structures, with our DFT code for their energies, our DFT code for the band edges and the permittivity, and pydefect 0.10.1 for the correction", "known_error": "Twenty donors' levels were 0.15 eV from measured ones on average, but the seven deeper than 0.1 eV were 0.4 off and the worst 1.4; formation energies were 0.5 eV off for Schottky and Frenkel pairs, nearly all in halides, and a like calculation of neutral oxygen vacancies was 0.8 eV off. All those tests but the oxygen vacancies' had VASP's energies for the supercells, and not our DFT code's. The cells weren't relaxed again in our DFT code, which would usually change the energies only slightly."}, "notes": ["Only the nearest neighbours are listed, so longer bonds may be left out.", "The remaining notes are on the crystal's structure and ground state.", "In our tests on oxides and fluorides of Cu or Ag that is beyond divalent, the gap in r²SCAN was typically 45 to 65% narrower than HSE06's, which may itself be too wide."], "caution": "Some of these results are doubtful; see the notes after them.", "structure": {"cell": {"a": 10.495, "b": 12.902, "c": 3.695}, "sites": [["Ag", "16b", 0.1175, 0.2035, 0], ["O", "8a", 0, 0, 0.0864], ["O", "16b", 0.0173, 0.3323, 0.1199]], "relaxed_in": "r²SCAN", "starting_structure": "a measured one from the Crystallography Open Database"}, "values": {"host_band_gap_eV": 1.75, "stable_charges": [1, 0], "further_charges_may_be_stable": true, "transition_levels": [{"charges": "+1/0", "above_valence_band_eV": 1.68, "below_conduction_band_eV": 0.07, "kind": "shallow donor"}], "formation_energy_with_fermi_level_at_valence_band_top_eV": {"+1": 0.14, "0": 1.82}, "formation_energy_with_fermi_level_in_mid_gap_eV": 1.02, "growth_for_these_energies": {"chemical_potentials_from_elements_at_0_K_eV": {"Cl": -1.2, "O": 0.0}, "in_equilibrium_with": ["the phases into which the crystal would decompose, in its place", "Cl₂ gas at 1000 K and 1 bar"]}}, "ground_state": {"method": "r²SCAN", "program": "our DFT code", "energy_above_hull_meV_per_atom": 86, "magnetic_order": "none"}, "notes_on_the_results": {"notes": ["Charges from +1 to −1 were calculated, in a supercell of 80 atoms whose images lie 10.5 Å apart. There, at one mean-value k-point, away from Γ, VASP relaxed ten defect structures with PBEsol, and then, with r²SCAN, the best at each charge that the defect held. A relaxation stops, often at its first step in the second functional, once it is predicted to gain under 4 meV more in the first or 8 meV in the second, and that gain is counted. One that runs out of steps may have up to 50 meV left. The size correction (after Kumagai and Oba) uses a static permittivity of 9.2 to 15.6 by axis. Of two sites it is on the one that is lowest at a charge of +1, by 0.60 eV in PBEsol. Its other charges were started only there, and on another site its levels may differ.", "Aligned by the mean electrostatic potential, HSE06's valence-band top lies 0.86 eV below r²SCAN's, and its conduction-band bottom 0.21 eV above r²SCAN's, whose gap is 0.68 eV with the supercell's settings. Unless it is said below, a deep level stays put while those edges move, so its depth changes by that edge's shift.", "The formation energies and levels are from single points in our DFT code with r²SCAN, at the same k-point, on the structures that VASP relaxed: the perfect cell's and the defect's at a charge of +1. The elements' energies are our DFT code's too, as the chemical potentials are. The structures, the spins, the orbitals that decide which states count and the band masses are VASP's. So are r²SCAN's own gap and band edges above.", "The level (+1/0) is shallow: no deeper state of its electron was found by a search that began in PBEsol, and a hydrogen-like model with a calculated band mass of 0.88 free-electron masses binds it by roughly 0.075 eV.", "At a charge of +1, it has 4 Ag at 2.28 to 2.77 Å, where O had 4 Ag at 1.96 to 2.88 Å, and lies 0.3 Å off the site.", "By these energies the crystal can't form from O₂ at 1000 K and 1 bar (−1.10 eV for O), so, of the growths that its competing phases allow, the one that needs the least of that gas is taken, whether or not it is the best. These energies put the crystal 80 meV per atom above its competing phases of other formulas, so it is taken as level with them, which narrows the chemical potentials' range or fixes them.", "At a charge of −1 the extra electrons spread widely from each of the search's usual starting structures that settled in PBEsol, whose conduction band lies too low. So three distorted starting structures were relaxed again at a k-point where that band lies 0.29 eV higher. None gave a settled structure with those electrons localised in the gap. A DX centre isn't ruled out.", "No growth is in equilibrium with so unstable a crystal. Its own atoms' chemical potentials are on average 0.08 eV higher than those that are used, and one element's may be many times that, which would shift the formation energies, but not the levels."]}, "run_times": {"this_property": ["Our DFT code, r²SCAN single point (10 atoms, 81 k-points): 11 s on 4 vCPUs (AMD EPYC).", "Our DFT code, HSE06 single point with band energies (10 atoms, 192 k-points, bands at 5 k-points): 1.9 min on 16 vCPUs (AMD EPYC).", "Our DFT code, r²SCAN single point with band energies (10 atoms, 192 k-points, bands at 4 k-points): 13 s on 4 vCPUs (AMD EPYC).", "Our DFT code, r²SCAN DFPT Γ-point phonons, permittivity and Born charges with their ground state (10 atoms, 192 k-points, further k-points of its own for the field's response): 2.8 min on 4 vCPUs (Intel Xeon Platinum 8488C).", "pydefect, finite-size charge corrections, 9 runs: 2 s each on 4 vCPUs (Intel Xeon), summing to 18 s.", "Our DFT code, r²SCAN single point, 2 runs (80 atoms, 1 k-point): 31 s (charged cell) and 39 s on 4 vCPUs (Intel Xeon).", "Its runs, timed or not, include those on the perfect crystal, and any on an element, but not those behind its hull of competing phases."]}}